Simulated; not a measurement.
{"reaction": "[MoO(OH)₄]⁻ + Cl⁻ + H⁺ ⇌ [MoOCl(OH)₃(H₂O)]⁻", "what": "Exchange of hydroxide, oxide or water for Cl⁻, and a proton, to give Mo(V) with 1 × chloride, at a net charge of −1", "ligand": {"name": "chloride", "as_a_neutral_molecule": "HCl", "SMILES_without_its_movable_protons,_and_with_its_donors_numbered": "[Cl-:1]"}, "about": "An equilibrium in water at 25 °C and infinite dilution, of the sort that decides what wet etches, cleans and polishes dissolve and keep in solution. A complex here has one central atom, and is given in its lowest form found, with whatever number of bound waters that has. Ions and ligands are crossed to fill series, so many of these species would really precipitate, polymerise or react further, or form too slowly to be seen, and none of that is considered.", "series": ["Exchange of hydroxide, oxide or water for Cl⁻, and a proton, to give M(V) with 1 × chloride, at a net charge of −1", "Exchange of hydroxide, oxide or water for L, with a charge of −1, and a proton, to give Mo(V) with 1 × L, at a net charge of −1", "Exchange of hydroxide, oxide or water for Cl⁻, and a proton, to give Mo(V) with n × chloride, at a net charge of −1", "Exchange of hydroxide, oxide or water for Cl⁻, and a proton, to give Mo(V) with 1 × chloride, at a net charge of q"], "method": {"solvent": "There are two models of the water, both inside a continuum. The fuller one gives each solute 12 explicit outer waters, beyond any that are bound to its centre. The other has no outer waters. The continuum has no hydrogen bonds, and hydrates small or highly charged ions too weakly, so without outer waters a reaction that neutralises charge is often too favourable by many powers of ten.", "structures": "The learned potential OrbMol-v2, with a cheap continuum and corrections from DFT, searched the number of bound waters, the donors, the protons' places, the shape and the conformation. The lowest forms were then relaxed in B3LYP-D4 by PySCF, in C-PCM water with SMD's radii, with def2-SVP on H to F, def2-TZVP on heavier atoms (less the main groups' f functions), and diffuse functions on N, chalcogens and halogens. They were ranked by their free energy in ωB97M-V, the main method, less 8 kJ/mol for each bound water, which is our estimate of its gain from outer waters. The lowest was given outer waters, as were any close second and any likely form with one or two more bound waters, which may last only among outer ones. The lowest of those was then taken, by that method and the potential's vibrations, or by DFT's own where those were in doubt. It's used in every method. The model with no outer waters uses the form from which that cluster was begun, which needn't be its own lowest. Except under its clusters, a species is described below as it is with no outer waters.", "outer_waters": "The learned potential searched about 250 arrangements of the outer waters on that form, and B3LYP-D4 relaxed the whole of the likeliest cluster in which the solute keeps its protons and ligands. Its vibrations are from one-sided differences of DFT's forces, less the potential's estimate of their anharmonic error. A solute X has the chemical potential of X(H₂O)₁₂, less that of (H₂O)₁₂ at a twelfth of the liquid's concentration. One minimum so stands for the liquid's many arrangements. Bound waters may come off as it relaxes, which leaves more than 12 outer ones, and those further ones are subtracted at water's own chemical potential. The solute's conformation isn't searched again among the waters, so it may keep an inner hydrogen bond that they would really open. A free ligand, or an ion with only water's ligands, usually has the mean of two or three independent searches. Any CCSD(T) value with outer waters is ωB97M-V's, plus what CCSD(T) changes in the reaction without them, in which each proton is for this counted as H₃O⁺ less H₂O. There is none if a species has another form among the waters.", "free_energies": "All methods share the terms for nuclear motion: a rigid rotor with B3LYP-D4's unscaled harmonic vibrations, from differences of its forces, with Grimme's free-rotor entropy for modes under about 100 cm⁻¹. Small imaginary wavenumbers, which waters' nearly free turns often give, count as real. The terms include the spin's multiplicity and the symmetry number, which for a complex and its clusters is that of its donors on the nearest ideal polyhedron, halved if it's chiral and its ligand isn't. A linear complex has the whole molecule's, if that is larger. Other forms, conformers and orbital degeneracy aren't counted. Solutes are at 1 mol/L, and water is the pure liquid.", "stand_ins": "So it searched again, with a closed-shell element standing in for the centre, for the forms and outer waters of [MoO(OH)₄]⁻, and for the forms and outer waters of [MoOCl(OH)₃(H₂O)]⁻. DFT relaxed both results with the real element, and the second was taken if it was clearly lower or a new form.", "energies": "Final energies are single points by PySCF, in the def2-TZVPD basis with density fitting, in SMD's continuum of water at 25 °C, with SMD18's radii for Br and I and at least 2 Å for each metal. Elements past Kr have def2's scalar-relativistic core potentials, and there is no other relativity, no spin–orbit coupling and no counterpoise correction. The second continuum is C-PCM, with 1.2 times the van der Waals radii (1.32 Å for H, and at least 2.4 Å for metals) and no surface tensions. The values in a vacuum are on the same structures. There most ions with two or more negative charges don't bind their last electrons, which only the basis holds in. Open shells are unrestricted. Several fillings of the centre's open shell were tried where its levels lie close.", "water": "With outer waters, a water molecule's chemical potential is the step from (H₂O)₁₂ to (H₂O)₁₃, by the means of about 16 searches of each. Without them, it's that of one molecule in the continuum, at 55.34 mol/L.", "protons": "With outer waters, the proton's chemical potential is calculated, as the step from (H₂O)₁₂ to H⁺(H₂O)₁₂. Without them it isn't calculated: its hydration free energy is −1112.5 kJ/mol, which Tissandier and colleagues derived from measurements (as given by Kelly, Cramer and Truhlar, J. Phys. Chem. B 111, 408).", "properties": "Charges, spins and Wiberg's bond orders are of ωB97M-V's orbitals in SMD, in intrinsic atomic orbitals that are built on the free atoms' Hartree–Fock orbitals. The frontier levels are that calculation's too, where the lowest empty one is often a diffuse state, and the dipole is about the centre of mass.", "tests": "Of 464 species that were searched again with twice the starts, 13 came out over 14 kJ/mol lower with outer waters, which is 2.5 powers of ten in a constant, and 13 as much higher. The largest fall was 25 kJ/mol. Of 925 searches of outer waters on ions that had several, 1 ended over 25 kJ/mol above their middle one, or the lower of two. Such a stray is left out, but wouldn't be noticed in a complex with a ligand, which nearly always has only one. In 189 reactions with no outer waters, ωB97M-V/def2-QZVPPD was 2.9 kJ/mol from the main method on average (4.2% of their free energies' mean size). In 189 reactions with no outer waters, ωB97M-V by Psi4 was 0.9 kJ/mol from the main method on average (1.3% of their free energies' mean size).", "runs": "The runs below include those on rival forms, whose warnings needn't apply to the forms that are used."}, "results": [{"model": "with 12 outer waters", "equation": "[MoO(OH)₄]⁻ + Cl⁻ + H⁺ ⇌ [MoOCl(OH)₃(H₂O)]⁻", "known_error": "We found too few measured constants of this sort to check it. As a rough guide, this is the check of our binding constants. Against 553 binding constants that were measured, or follow from measured constants, ωB97M-V's values with 12 outer waters were 2.5 powers of ten off on average (50% of their mean size), with a mean error of +1.8.", "scatter": "Independent searches of one solute's outer waters scatter by about 6 kJ/mol, which here is a standard deviation of about 1.3 in the value.", "log₁₀ K of exchange": {"ωB97M-V": 2.0, "PBE0-D3(BJ)": -0.4, "r²SCAN-D4": -0.8}, "agreement": "The 3 methods differ in sign, and span 2.8, or 140% of ωB97M-V's value. They share the structures and the model of the water, whose errors aren't in that spread."}, {"model": "with no outer waters", "equation": "[MoO(OH)₄]⁻ + Cl⁻ + H⁺ ⇌ [MoOCl(OH)₃(H₂O)]⁻", "known_error": "We found too few measured constants of this sort to check it. As a rough guide, this is the check of our binding constants. Against 553 binding constants that were measured, or follow from measured constants, ωB97M-V's values with no outer waters were 9.3 powers of ten off on average (185% of their mean size), with a mean error of +9.3.", "log₁₀ K of exchange": {"ωB97M-V": 6.6, "PBE0-D3(BJ)": 9.0, "r²SCAN-D4": 8.5, "LC-ωPBE-D3(BJ)": 9.3}, "agreement": "The 4 methods agree in sign, and span 2.7, or 41% of ωB97M-V's value. They share the structures and the model of the water, whose errors aren't in that spread.", "in_another_continuum": {"ωB97M-V in C-PCM": 3.8}}], "free_energy's_parts_kJ_per_mol": {"ωB97M-V energy in a vacuum": -1474.6, "ωB97M-V SMD solvation": 260.5, "the protons' cited hydration": 1112.5, "B3LYP-D4 nuclear motion, with spin and symmetry": 63.8, "total with no outer waters": -37.7, "ωB97M-V change to the model with outer waters": 26.3, "total with 12 outer waters": -11.5}, "species": [{"species": "[MoO(OH)₄]⁻", "spin": "doublet", "spins_tried": ["doublet"], "ωB97M-V_⟨S²⟩": 0.755, "coordination_number": 5, "shape": "distorted square pyramidal", "bonds_to_the_centre": [{"donor": "O", "B3LYP-D4_lengths_Å": [1.706], "ωB97M-V_bond_orders": [1.7]}, {"donor": "OH", "B3LYP-D4_lengths_Å": [1.979, 1.979, 1.979, 1.979], "ωB97M-V_bond_orders": [0.65, 0.65, 0.65, 0.65]}], "ωB97M-V_charges_e": {"Mo": 1.82, "OH, on average": -0.53, "O": -0.7}, "ωB97M-V_spin_on_the_centre": 0.99, "most_positive_proton": {"on": "O", "ωB97M-V_charge_e": 0.385, "B3LYP-D4_bond_length_Å": 0.971}, "ωB97M-V_levels_eV": {"highest filled": -8.489, "lowest empty": 0.633}, "ωB97M-V_dipole_D": 1.46, "ωB97M-V_SMD_solvation_energy_kJ_per_mol": -274.1, "B3LYP-D4_zero_point_energy_kJ_per_mol": 145.7, "symmetry_number": 4, "searched": {"relaxations by the learned potential": 528, "constitutions ranked by DFT": 23, "forms that DFT began to relax": 13}, "its_clusters_with_outer_waters": [{"hydrogen_bonds_given_to_the_outer_waters": 4, "hydrogen_bonds_taken_from_them": 8, "ωB97M-V_charge_on_them_e": -0.32, "B3LYP-D4_bonds_to_the_centre_Å": {"O": [1.7], "OH": [1.962, 1.981, 1.996, 2.0]}, "ωB97M-V_chemical_potential_less_that_with_no_outer_waters_kJ_per_mol": 2.0}, {"hydrogen_bonds_given_to_the_outer_waters": 4, "hydrogen_bonds_taken_from_them": 8, "ωB97M-V_charge_on_them_e": -0.37, "B3LYP-D4_bonds_to_the_centre_Å": {"O": [1.692], "OH": [1.979, 1.994, 1.995, 1.996]}, "ωB97M-V_chemical_potential_less_that_with_no_outer_waters_kJ_per_mol": -3.8}, {"hydrogen_bonds_given_to_the_outer_waters": 4, "hydrogen_bonds_taken_from_them": 7, "ωB97M-V_charge_on_them_e": -0.32, "B3LYP-D4_bonds_to_the_centre_Å": {"O": [1.696], "OH": [1.966, 1.984, 1.996, 1.997]}, "ωB97M-V_chemical_potential_less_that_with_no_outer_waters_kJ_per_mol": -0.1}]}, {"species": "Cl⁻", "spin": "singlet", "ωB97M-V_most_negative_donor's_charge_e": -1.0, "ωB97M-V_levels_eV": {"highest filled": -8.9, "lowest empty": 2.17}, "ωB97M-V_dipole_D": 0.0, "ωB97M-V_SMD_solvation_energy_kJ_per_mol": -269.7, "B3LYP-D4_zero_point_energy_kJ_per_mol": 0.0, "symmetry_number": 1, "its_clusters_with_outer_waters": [{"hydrogen_bonds_given_to_the_outer_waters": 0, "hydrogen_bonds_taken_from_them": 4, "ωB97M-V_charge_on_them_e": -0.25, "ωB97M-V_chemical_potential_less_that_with_no_outer_waters_kJ_per_mol": -32.2}, {"hydrogen_bonds_given_to_the_outer_waters": 0, "hydrogen_bonds_taken_from_them": 4, "ωB97M-V_charge_on_them_e": -0.27, "ωB97M-V_chemical_potential_less_that_with_no_outer_waters_kJ_per_mol": -30.5}, {"hydrogen_bonds_given_to_the_outer_waters": 0, "hydrogen_bonds_taken_from_them": 4, "ωB97M-V_charge_on_them_e": -0.26, "ωB97M-V_chemical_potential_less_that_with_no_outer_waters_kJ_per_mol": -31.9}]}, {"species": "[MoOCl(OH)₃(H₂O)]⁻", "spin": "doublet", "spins_tried": ["doublet"], "ωB97M-V_⟨S²⟩": 0.756, "coordination_number": 6, "shape": "distorted octahedral", "opposite_each_other": ["Cl and OH", "H₂O and O", "OH and OH"], "bonds_to_the_centre": [{"donor": "Cl", "B3LYP-D4_lengths_Å": [2.46], "ωB97M-V_bond_orders": [0.51]}, {"donor": "O", "B3LYP-D4_lengths_Å": [1.694], "ωB97M-V_bond_orders": [1.81]}, {"donor": "OH", "B3LYP-D4_lengths_Å": [1.959, 1.982, 1.984], "ωB97M-V_bond_orders": [0.69, 0.65, 0.65]}, {"donor": "H₂O", "B3LYP-D4_lengths_Å": [2.606], "ωB97M-V_bond_orders": [0.11]}], "ωB97M-V_charges_e": {"Mo": 1.7, "Cl": -0.61, "O": -0.61, "OH, on average": -0.51, "H₂O": 0.06}, "ωB97M-V_spin_on_the_centre": 0.98, "most_positive_proton": {"on": "O", "ωB97M-V_charge_e": 0.415, "B3LYP-D4_bond_length_Å": 0.97}, "ωB97M-V_levels_eV": {"highest filled": -8.538, "lowest empty": 0.325}, "ωB97M-V_dipole_D": 6.07, "ωB97M-V_SMD_solvation_energy_kJ_per_mol": -283.3, "B3LYP-D4_zero_point_energy_kJ_per_mol": 175.9, "symmetry_number": 1, "searched": {"relaxations by the learned potential": 264, "constitutions ranked by DFT": 11, "forms that DFT began to relax": 14}, "other_forms": [{"form": "[MoOCl(OH)₃]⁻", "spin": "doublet", "shape": "trigonal bipyramidal", "donors": {"Cl": 1, "OH": 3, "O": 1}, "free_energy_above_it_with_no_outer_waters_kJ_per_mol": {"ωB97M-V": -11.7, "PBE0-D3(BJ)": -17.2, "r²SCAN-D4": -12.5, "LC-ωPBE-D3(BJ)": -14.5}}], "B3LYP-D4_harmonic_wavenumbers_cm⁻¹": "16i 111 122 131 145 175 203 234 236 260 271 287 301 312 354 429 454 528 534 587 738 760 783 954 1579 3758 3760 3776 3778 3836", "B3LYP-D4_atoms_Å": "Mo 0.000 0.000 0.000; Cl -1.688 -0.156 1.784; O 1.338 -0.556 0.878; O 0.714 0.391 -1.782; O -0.777 -1.632 -0.813; O 0.028 1.967 0.256; O -2.144 0.844 -1.217; H 0.647 -0.360 -2.394; H -1.440 -2.079 -0.265; H -0.470 2.281 1.026; H -2.944 0.443 -0.843; H -2.228 1.789 -1.012", "forms_compared_with_outer_waters": {"about": "Each is from its own search, and as DFT left it. Their free energies are by ωB97M-V and the learned potential's vibrations, and are unsure by about 10 kJ/mol. ", "forms": [{"form": "[MoOCl(OH)₃(H₂O)]⁻", "spin": "doublet", "shape": "octahedral", "donors": {"Cl": 1, "O": 1, "OH": 3, "H₂O": 1}, "free_energy_kJ_per_mol": 0}, {"form": "[MoOCl(OH)₃]⁻", "spin": "doublet", "shape": "square pyramidal", "donors": {"Cl": 1, "OH": 3, "O": 1}, "free_energy_kJ_per_mol": 10}]}, "its_clusters_with_outer_waters": [{"hydrogen_bonds_given_to_the_outer_waters": 4, "hydrogen_bonds_taken_from_them": 7, "ωB97M-V_charge_on_them_e": -0.21, "B3LYP-D4_bonds_to_the_centre_Å": {"Cl": [2.49], "O": [1.687], "OH": [1.974, 1.983, 1.997], "H₂O": [2.478]}, "ωB97M-V_chemical_potential_less_that_with_no_outer_waters_kJ_per_mol": 1.1}], "the_first_cluster's_B3LYP-D4_atoms_Å": "Mo 0.000 0.000 0.000; Cl -1.960 -0.368 1.491; O 1.149 -0.394 1.170; O 1.112 0.411 -1.577; O -0.353 -1.767 -0.860; O -0.168 1.966 0.194; O -1.946 0.516 -1.446; H 1.348 -0.339 -2.166; H -1.134 -2.284 -0.554; H -0.802 2.291 0.869; H -2.551 -0.241 -1.473; H -1.726 0.691 -2.394; O -0.213 4.055 -1.497; H -0.202 3.276 -0.874; H -1.152 4.248 -1.636; O 6.159 -2.507 -1.637; H 5.769 -2.550 -2.523; H 5.415 -2.212 -1.053; O -3.412 -2.664 -2.907; H -4.000 -1.906 -3.041; H -2.527 -2.361 -3.226; O -1.267 0.884 -4.075; H -0.501 1.512 -3.971; H -1.898 1.307 -4.674; O -0.839 -1.822 -3.526; H -0.656 -1.764 -2.549; H -1.009 -0.895 -3.802; O 1.911 -1.558 -3.506; H 0.976 -1.729 -3.765; H 2.357 -1.232 -4.301; O 4.116 -1.695 0.006; H 3.327 -2.174 -0.346; H 3.957 -0.749 -0.218; O 2.019 -3.088 -1.157; H 1.142 -2.680 -0.946; H 2.188 -2.744 -2.057; O 0.864 2.385 -3.421; H 1.045 1.688 -2.741; H 0.480 3.110 -2.875; O 3.631 0.977 -0.681; H 4.158 1.225 -1.456; H 2.713 0.851 -1.029; O -2.067 2.769 2.161; H -2.342 1.832 2.166; H -2.809 3.237 1.747; O -2.717 -3.141 -0.278; H -3.092 -2.453 0.294; H -3.071 -2.953 -1.181"}], "run_times": ["a search by a learned potential (OrbMol-v2, with a cheap continuum), with single points by B3LYP-D4 in C-PCM water in PySCF, 2 runs (3 to 13 atoms): 18 to 96 s each on 8 vCPUs (AMD EPYC).", "relaxation of the likeliest forms by B3LYP-D4 in C-PCM water, in PySCF, 6 runs (10 to 13 atoms): 134 to 516 s each on 8 vCPUs (AMD EPYC, Intel Xeon).", "a search by a learned potential (OrbMol-v2, with a cheap continuum), with single points and forces by B3LYP-D4 in C-PCM water in PySCF, 2 runs (12 to 13 atoms): 222 to 227 s each on 8 vCPUs (AMD EPYC).", "a search by a learned potential (OrbMol-v2, with a cheap continuum and a closed-shell stand-in for the centre), with single points and forces by B3LYP-D4 in C-PCM water in PySCF, 3 runs (12 to 13 atoms): 148 to 178 s each on 8 vCPUs (AMD EPYC, Intel Xeon).", "relaxation of the likeliest forms by B3LYP-D4 in C-PCM water, in PySCF (3 atoms): 17 s on 4 vCPUs (AMD EPYC).", "vibrations by B3LYP-D4 in C-PCM water, in PySCF, 3 runs (3 to 10 atoms): 5 to 320 s each on 4 vCPUs (AMD EPYC, Intel Xeon).", "def2-TZVPD single points in PySCF, in four functionals in SMD water, and in ωB97M-V also in C-PCM and a vacuum, 8 runs (1 to 12 atoms): 9 to 406 s each on 4 vCPUs (AMD EPYC).", "a search for forms with more bound waters by a learned potential (OrbMol-v2, with a cheap continuum), with single points by B3LYP-D4 in C-PCM water in PySCF (13 atoms): 40 s on 8 vCPUs (AMD EPYC).", "a search of outer waters by a learned potential (OrbMol-v2, with a cheap continuum), 8 runs (37 to 48 atoms): 419 to 897 s each on 32 vCPUs (AMD EPYC, Intel Xeon).", "relaxation with outer waters by B3LYP-D4 in C-PCM water, in PySCF, 13 runs (37 to 48 atoms): 310 to 1,672 s each on 16 vCPUs (AMD EPYC, Intel Xeon).", "a search of outer waters by a learned potential (OrbMol-v2, with a cheap continuum), with a closed-shell stand-in for the centre, 5 runs (45 to 48 atoms): 525 to 1,545 s each on 32 vCPUs (AMD EPYC, Intel Xeon).", "vibrations with outer waters by B3LYP-D4 in C-PCM water, in PySCF, 12 runs (37 to 48 atoms): 642 to 1,890 s each on 32 vCPUs (AMD EPYC, Intel Xeon).", "def2-TZVPD single points in PySCF, in three functionals in SMD water, 5 runs (45 to 48 atoms): 1,025 to 1,621 s each on 16 vCPUs (AMD EPYC, Intel Xeon).", "single point by B3LYP-D4 in C-PCM water, in PySCF (1 atoms): 11 s on 4 vCPUs (AMD EPYC).", "def2-TZVPD single points in PySCF, in three functionals in SMD water, 3 runs (37 atoms): 535 to 639 s each on 8 vCPUs (AMD EPYC, Intel Xeon).", "vibrations by B3LYP-D4 in C-PCM water, in PySCF (12 atoms): 163 s on 16 vCPUs (AMD EPYC)."]}